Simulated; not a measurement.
{"formula": "Li2Tl3InI6", "space_group": "C2/m", "property": "orbital make-up of the electronic states", "method": {"name": "r²SCAN+rVV10, with Löwdin's projections of the states", "program": "our DFT code", "known_error": "In our tests on 61 crystals, our DFT code and VASP agreed within 0.05 eV on a centre and 1 point on a share nine times in ten, but another choice of orbitals often changes a share by 10 to 60% of itself, and typically moves a centre by 0.1 eV, or by 0.3 for an early metal's d and 0.7 for a metal's p."}, "notes": ["Our DFT code projects the states on free atoms' orbitals, made orthogonal by Löwdin's method, and our own script averages over energy, so counts and shares are approximate.", "A shell's centre is the mean energy of the middle 80% of its filled states, over all its element's atoms, and its marks are the means around their 10% and 90% points. Its count includes its share of the bonds, so a formally empty shell has one too.", "Energies are from the valence-band top, and states are counted down to −17 eV. A shell may have gaps between its marks, so its centre is a mean and needn't be a level. Weight in a distant band can pull a mark far out, and the centre too.", "The shares of the highest filled and the lowest empty state are means over any states that are degenerate with them. Those within 0.3 eV can differ, since a flatter band nearby can outweigh that state.", "The rest of the states lies in shells that aren't named, such as most elements' outer s, or in no orbital, as between the atoms. Most metals' empty p shells aren't projected on, so their neighbours' counts and shares take in part of that weight.", "These states are calculated without spin–orbit coupling, which would split I 5p, In 5p and Tl 6p.", "The remaining notes are on the crystal's structure and ground state.", "Without spin–orbit coupling, the gap in r²SCAN+rVV10 of a halide of Tl or Pb is typically about 10% too narrow.", "With spin–orbit coupling a gap in r²SCAN+rVV10 is usually too narrow, so it needn't be nearer the real one than the gap without."], "values": {"filled_shells": {"Tl 6s": {"electrons_per_atom": 2.0, "centre_eV": -4.93, "lower_mark_eV": -5.9, "upper_mark_eV": -1.4}, "Tl 6p": {"electrons_per_atom": 1.0, "centre_eV": null, "lower_mark_eV": null, "upper_mark_eV": -1.8}, "In 5s": {"electrons_per_atom": 1.9, "centre_eV": -3.01, "lower_mark_eV": -5.1, "upper_mark_eV": -0.4}, "In 5p": {"electrons_per_atom": 1.0, "centre_eV": null, "lower_mark_eV": null, "upper_mark_eV": -1.9}, "I 5p": {"electrons_per_atom": 5.4, "centre_eV": -2.46, "lower_mark_eV": -4.1, "upper_mark_eV": -1.4}}, "shares_within_0.3_eV_of_the_valence_band_top_percent": {"I 5p": 53, "In 5s": 33, "Tl 6s": 7, "Tl 6p": 4, "In 5p": 1, "the rest": 2}, "shares_within_0.3_eV_of_the_conduction_band_bottom_percent": {"Tl 6p": 54, "In 5p": 20, "I 5p": 10, "the rest": 15}, "shares_of_the_highest_filled_state_percent": {"I 5p": 55, "In 5s": 33, "Tl 6s": 8, "Tl 6p": 2, "the rest": 2}, "shares_of_the_lowest_empty_state_percent": {"Tl 6p": 55, "In 5p": 22, "I 5p": 8, "the rest": 16}}, "structure": {"cell": {"a": 20.37, "b": 4.64, "c": 9.54, "beta": 104.32}, "sites": [["Li", "4i", 0.3246, 0, 0.1547], ["Tl", "2a", 0, 0, 0], ["Tl", "4i", 0.3414, 0, 0.6698], ["In", "2c", 0, 0, 0.5], ["I", "4i", 0.1736, 0, 0.6129], ["I", "4i", 0.177, 0, 0.0661], ["I", "4i", 0.4746, 0, 0.2387]], "relaxed_in": "r²SCAN+rVV10", "starting_structure": "a calculated one from the Alexandria database"}, "ground_state": {"method": "r²SCAN+rVV10", "program": "our DFT code", "energy_above_hull_meV_per_atom": 44, "magnetic_order": "none"}, "notes_on_the_results": {"notes": ["Part of Tl 6p lies far down, among the s bands, which pull its lower mark down to −12.7 eV, and can pull its centre too, which comes out at −4.30 eV, so neither is given as a value.", "Part of In 5p lies far down, among the s bands, which pull its lower mark down to −12.8 eV, and can pull its centre too, which comes out at −4.33 eV, so neither is given as a value."]}, "run_times": {"this_property": ["Our DFT code, r²SCAN+rVV10 single point with density of states (12 atoms, 108 k-points, 864-point k-mesh for the density of states): 1.7 min on 16 vCPUs (Intel Xeon)."]}}